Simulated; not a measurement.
{"formula": "LaGaO3", "space_group": "Pnma", "property": "the elastic constants, and the bulk, shear and Young's moduli", "method": {"name": "small strains, starting from the crystal as relaxed in BLYP", "program": "our DFT code", "run_in": "BLYP", "as_run": ["Our DFT code strained the relaxed crystal, in BLYP."], "in_general": "The cell is strained slightly along each independent direction, its atoms are relaxed, and the elastic constants are read from the stresses, in the ground state's own method and magnetic order. The moduli are Hill's means for a dense polycrystal at 0 K. They say how a perfect crystal gives at first, and nothing of when it yields or breaks. Our DFT code, VASP or ABINIT gives the forces and stresses, and our own scripts fit the constants to them. Outside our DFT code they also relax the atoms, and they correct VASP's stress for its cutoff."}, "notes": ["Our DFT code strained the relaxed crystal, in BLYP."], "structure": {"cell": {"a": 5.675, "b": 7.973, "c": 5.618}, "sites": [["La", "4c", 0.0378, 0.25, 0.4916], ["Ga", "4a", 0, 0, 0], ["O", "4c", -0.0184, 0.25, 0.9213], ["O", "8d", 0.2124, 0.5422, 0.7138]], "relaxed_in": "BLYP", "starting_structure": "a measured one from the Crystallography Open Database"}, "values": {"bulk_modulus_in_GPa": 140, "shear_modulus_in_GPa": 69, "Young's_modulus_in_GPa": 177}, "notes_on_the_results": {"notes": ["Elastic constants in GPa (atoms relaxed under strains of about 1%, x along a and y in the plane of a and b): C₁₁ = 194, C₁₂ = 96.4, C₁₃ = 89.0, C₂₂ = 216, C₂₃ = 115, C₃₃ = 259, C₄₄ = 81.4, C₅₅ = 55.5, C₆₆ = 92.7.", "A polycrystal, by Hill's mean: bulk modulus 140 GPa, shear modulus 68.8 GPa, Young's modulus 177 GPa, Poisson's ratio 0.29."]}, "run_times": {"this_calculation": ["Our DFT code, BLYP relaxation in a fixed cell for the elastic constants, 6 runs (20 atoms, 72 k-points): from 13 s (6 steps) to 31 s (5 steps) on 16 vCPUs, summing to 1.9 min.", "Our DFT code, BLYP relaxation in a fixed cell for the elastic constants (20 atoms, 72 k-points, 1 step): 11 s on 4 vCPUs (AMD EPYC).", "Together these used 31 vCPU-minutes."]}}